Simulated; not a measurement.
{"formula": "KAgTiSe3", "space_group": "P2_1/m", "property": "orbital make-up of the electronic states", "method": {"name": "r²SCAN+rVV10, with Löwdin's projections of the states", "program": "our DFT code", "known_error": "In our tests on 61 crystals, our DFT code and VASP agreed within 0.05 eV on a centre and 1 point on a share nine times in ten, but another choice of orbitals often changes a share by 10 to 60% of itself, and typically moves a centre by 0.1 eV, or by 0.3 for an early metal's d and 0.7 for a metal's p."}, "notes": ["Our DFT code projects the states on free atoms' orbitals, made orthogonal by Löwdin's method, and our own script averages over energy, so counts and shares are approximate.", "A shell's centre is the mean energy of the middle 80% of its filled states, over all its element's atoms, and its marks are the means around their 10% and 90% points. Its count includes its share of the bonds, so a formally empty shell has one too.", "Energies are from the valence-band top, and states are counted down to −12 eV, or −17 for K 3p, Ti 3d and Se 4p. A shell may have gaps between its marks, so its centre is a mean and needn't be a level. Weight in a distant band can pull a mark far out, and the centre too.", "The shares of the highest filled and the lowest empty state are means over any states that are degenerate with them. Those within 0.3 eV can differ, since a flatter band nearby can outweigh that state.", "The rest of the states lies in shells that aren't named, such as most elements' outer s, or in no orbital, as between the atoms. Most metals' empty p shells aren't projected on, so their neighbours' counts and shares take in part of that weight.", "These states are calculated without spin–orbit coupling, which would split Se 4p.", "The remaining notes are on the crystal's structure and ground state.", "r²SCAN+rVV10 puts Cu's and Ag's filled d levels too high, so such a compound's gap is typically 0.6 to 1.1 eV too narrow, and can close."], "values": {"filled_shells": {"K 3p": {"electrons_per_atom": 6.0, "centre_eV": -14.13, "lower_mark_eV": -14.3, "upper_mark_eV": -13.8}, "Ag 4d": {"electrons_per_atom": 9.7, "centre_eV": -4.55, "lower_mark_eV": -5.5, "upper_mark_eV": -2.5}, "Ti 3d": {"electrons_per_atom": 2.6, "centre_eV": -2.73, "lower_mark_eV": null, "upper_mark_eV": -1.1}, "Se 4p": {"electrons_per_atom": 4.7, "centre_eV": -2.77, "lower_mark_eV": -4.9, "upper_mark_eV": -1.0}}, "shares_within_0.3_eV_of_the_valence_band_top_percent": {"Se 4p": 68, "Ti 3d": 21, "Ag 4d": 10, "the rest": 2}, "shares_within_0.3_eV_of_the_conduction_band_bottom_percent": {"Ti 3d": 84, "Se 4p": 10, "Ag 4d": 1, "the rest": 6}, "shares_of_the_highest_filled_state_percent": {"Se 4p": 65, "Ti 3d": 25, "Ag 4d": 9, "the rest": 1}, "shares_of_the_lowest_empty_state_percent": {"Ti 3d": 85, "Se 4p": 6, "the rest": 9}}, "structure": {"cell": {"a": 8.144, "b": 3.818, "c": 9.772, "beta": 109.99}, "sites": [["K", "2e", 0.2506, 0.25, 0.2807], ["Ag", "2e", 0.0662, 0.25, 0.608], ["Ti", "2e", 0.6901, 0.25, 0.1594], ["Se", "2e", 0.1101, 0.25, 0.8788], ["Se", "2e", 0.5416, 0.25, 0.8743], ["Se", "2e", 0.7197, 0.25, 0.4247]], "relaxed_in": "r²SCAN+rVV10", "starting_structure": "a calculated one from the Alexandria database"}, "ground_state": {"method": "r²SCAN+rVV10", "program": "our DFT code", "energy_above_hull_meV_per_atom": 28, "magnetic_order": "none"}, "notes_on_the_results": {"notes": ["Part of Ti 3d lies far down, among the s bands, which pull its lower mark down to −6.6 eV, so that isn't given as a value.", "The highest energy at which K 3p holds most of the states is −13.94 eV, with no empty range between that and the next filled states."]}, "run_times": {"this_property": ["Our DFT code, r²SCAN+rVV10 single point with density of states (12 atoms, 128 k-points, 720-point k-mesh for the density of states): 24 s on 16 vCPUs (AMD EPYC)."]}}